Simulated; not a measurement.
{"formula": "Sb2Se3", "space_group": "R-3c", "property": "effective masses", "method": {"name": "r²SCAN+rVV10 without spin–orbit coupling or phonons, as the bare bands' conductivity masses, averaged over each edge's carriers at 300 K", "program": "The DFT code and BoltzTraP2 26.3.1"}, "notes": ["A carrier's mass is the harmonic mean over directions.", "The distance to the next band is the least at one k-point, among the states within 0.1 eV of the edge.", "Spin–orbit coupling on its heavy atoms can change the masses markedly.", "Coordinates of k are in the reciprocal axes of the conventional cell.", "The remaining notes are on the crystal's structure and ground state.", "The ground state's two gaps alone don't show whether spin–orbit coupling has inverted the bands."], "caution": "Some of these results are doubtful; see the notes after them.", "values": {"electron_mass_mₑ": 0.18, "electron_masses_by_direction_mₑ": {"in the ab plane": 0.16, "along c": 0.23}, "electron_density_of_states_mass_mₑ": 0.9, "effective_density_of_conduction_states_at_300_K_per_cm3": 2.1e+19, "conduction_bottom_at": "near k = (0, 0.31, 0.74)", "distance_to_the_next_conduction_band_eV": 0.42, "hole_mass_mₑ": 0.15, "hole_masses_by_direction_mₑ": {"in the ab plane": 0.12, "along c": 0.28}, "hole_density_of_states_mass_mₑ": 0.25, "effective_density_of_valence_states_at_300_K_per_cm3": 3.2e+18, "valence_top_at": "near k = (0, 0, 0.56)", "distance_to_the_next_valence_band_eV": 0.47}, "measured": ["Measured on Sb2Se3 (Pnma): electron mass 2.2 m_e."], "structure": {"cell": {"a": 7.324, "c": 19.223}, "sites": [["Sb", "12c", 0, 0, 0.1577], ["Se", "18e", 0.2922, 0, 0.25]], "relaxed_in": "r²SCAN+rVV10", "starting_structure": "a calculated one from the Alexandria database"}, "ground_state": {"method": "r²SCAN+rVV10", "program": "dft", "energy_above_hull_meV_per_atom": 115, "magnetic_order": "none"}, "notes_on_the_results": {"notes": ["The gap of these bands, 0.11 eV, is well under HSE06's with spin–orbit coupling, 0.29, so a light band's mass is probably too light.", "The remaining notes are on the crystal's structure and ground state.", "The crystal lies 115 meV per atom above another structure of this formula, a measured one (COD 1537807) in space group Pnma, whose strongest bonds, judged by their lengths, form chains.", "In r²SCAN+rVV10, a gap as narrow as this crystal's is often half the real one, or less."], "on_the_method": {"known_error": "These bands' gap is far from HSE06's, which our tests don't cover, and a light band's mass can then be off by a factor of two or more."}}, "run_times": {"this_property": ["r²SCAN+rVV10 single point with band energies, 2 runs (10 atoms, 108 k-points): 12 s (bands at 2 k-points) and 20 s (bands at 32 k-points) on 4 vCPUs (AMD EPYC).", "r²SCAN+rVV10 single point with band energies, 5 runs (10 atoms, 108 k-points): from 13 s (bands at 186 k-points) to 22 s (bands at 320 k-points) on 16 vCPUs (AMD EPYC), summing to 87 s.", "BoltzTraP2, band interpolation and Boltzmann transport (10 atoms, 3 bands, 678 irreducible k-points): 14 s on 4 vCPUs (AMD EPYC).", "Together these used 26 vCPU-minutes."]}}